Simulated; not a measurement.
{"formula": "KPbIF2", "space_group": "Cmcm", "property": "spin–orbit splittings at the band edges", "method": {"name": "r²SCAN with spin–orbit coupling", "program": "dft", "known_error": "In our tests on 11 semiconductors with no atom heavier than tellurium, r²SCAN's split-off energies were typically 5% under the measured ones (in Carrier and Wei, arXiv:cond-mat/0403409), while its gaps are usually too narrow, and its spin splittings have had only one test against measurement (Sakano et al., arXiv:1205.3005)."}, "notes": ["The bands, and so the gap, were made self-consistent with spin–orbit coupling, with no atom moved.", "The crystal has an inversion, which with time reversal keeps every level twofold, so no band's spins are split.", "Coordinates of k are in the reciprocal axes of the conventional cell.", "The remaining notes are on the crystal's structure and ground state.", "Without spin–orbit coupling, the gap in r²SCAN of a halide of Tl or Pb is typically about 10% too narrow.", "With spin–orbit coupling a gap in r²SCAN is usually too narrow, so it needn't be nearer the real one than the gap without."], "values": {"r²SCAN_gap_without_the_coupling_eV": 3.65, "r²SCAN_gap_with_the_coupling_eV": 3.11, "valence_top_at": "near k = (0.5, 0, 0.5)", "conduction_bottom_at": "zone-boundary point k = (0, 1, 0)", "valence_spin_splitting_meV": 0, "valence_spin_splitting_coefficient_α_eV_Å": 0, "conduction_spin_splitting_meV": 0, "conduction_spin_splitting_coefficient_α_eV_Å": 0}, "structure": {"cell": {"a": 6.23, "b": 13.409, "c": 5.973}, "sites": [["K", "4c", 0, 0.0965, 0.25], ["Pb", "4c", 0, 0.4055, 0.25], ["I", "4c", 0, 0.7571, 0.25], ["F", "8e", 0.2827, 0, 0]], "relaxed_in": "r²SCAN", "starting_structure": "a calculated one from the Open Quantum Materials Database"}, "ground_state": {"method": "r²SCAN", "program": "dft", "energy_above_hull_meV_per_atom": 0, "magnetic_order": "none"}, "notes_on_the_results": {"notes": ["Without the coupling, neither edge is a threefold level that lies clear of the other bands, so no split-off energy is given."]}, "run_times": {"this_property": ["r²SCAN+SOC single point with band energies (10 atoms, 36 k-points, with a search for the band edges over many further k-points): 7 s on 16 vCPUs (AMD EPYC)."]}}